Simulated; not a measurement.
{"formula": "HfCu2Ag", "space_group": "Fm-3m", "property": "Bader charges", "method": {"name": "r²SCAN, with Bader's analysis of the density", "program": "our DFT code", "known_error": "In our tests on over 100 crystals, our DFT code's and VASP's mean charges of an element differed by 0.01 e in the median, and by about 0.3 e at most, in perchlorates, where our DFT code's match a calculation with all the electrons."}, "notes": ["A Bader charge is not an oxidation state: in a salt it's usually smaller, and in an alloy it also counts how the atoms share the space.", "Our own script averages the atoms' charges, and gives any maximum of the density on a bond between two like atoms of a non-metal or metalloid to those atoms.", "Electrons between the atoms, as in an electride, count as an atom's unless the density has a maximum there.", "The values leave out spin–orbit coupling."], "values": {"mean_charges_e": {"Hf": 1.63, "Cu": -0.53, "Ag": -0.56}, "mean_basin_volumes_Å3": {"Hf": 13.7, "Cu": 14.5, "Ag": 17.8}}, "structure": {"cell": {"a": 6.232}, "sites": [["Hf", "4a", 0, 0, 0], ["Cu", "8c", 0.25, 0.25, 0.25], ["Ag", "4b", 0.5, 0.5, 0.5]], "relaxed_in": "r²SCAN", "starting_structure": "a calculated one from the Alexandria database"}, "ground_state": {"method": "r²SCAN", "program": "our DFT code", "energy_above_hull_meV_per_atom": 104, "magnetic_order": "none"}, "run_times": {"this_property": ["Our DFT code, r²SCAN single point with Bader charges (4 atoms, 15×15×15 k-mesh): 14 s on 4 vCPUs (Intel Xeon)."]}}